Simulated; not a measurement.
{"formula": "YPtCuIn", "space_group": "F-43m", "property": "Bader charges", "method": {"name": "r²SCAN, with Bader's analysis of the density", "program": "our DFT code", "known_error": "In our tests on over 100 crystals, our DFT code's and VASP's mean charges of an element differed by 0.01 e in the median, and by about 0.3 e at most, in perchlorates, where our DFT code's match a calculation with all the electrons."}, "notes": ["A Bader charge is not an oxidation state: in a salt it's usually smaller, and in an alloy it also counts how the atoms share the space.", "Our own script averages the atoms' charges, and gives any maximum of the density on a bond between two like atoms of a non-metal or metalloid to those atoms.", "Electrons between the atoms, as in an electride, count as an atom's unless the density has a maximum there.", "The values leave out spin–orbit coupling."], "values": {"mean_charges_e": {"Y": 1.7, "Pt": -1.57, "Cu": -0.41, "In": 0.27}, "mean_basin_volumes_Å3": {"Y": 14.1, "Pt": 25.3, "Cu": 16.7, "In": 19.0}}, "structure": {"cell": {"a": 6.698}, "sites": [["Y", "4a", 0, 0, 0], ["Pt", "4c", 0.25, 0.25, 0.25], ["Cu", "4d", 0.75, 0.75, 0.75], ["In", "4b", 0.5, 0.5, 0.5]], "relaxed_in": "r²SCAN", "starting_structure": "a calculated one from the Open Quantum Materials Database"}, "ground_state": {"method": "r²SCAN", "program": "our DFT code", "energy_above_hull_meV_per_atom": 154, "magnetic_order": "none"}, "run_times": {"this_property": ["Our DFT code, r²SCAN single point with Bader charges (4 atoms, 14×14×14 k-mesh): 16 s on 4 vCPUs (Intel Xeon)."]}}